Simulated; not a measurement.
{"formula": "YOs2Si2", "space_group": "I4/mmm", "property": "optical response and colour of a metal", "method": {"name": "r²SCAN", "program": "dft", "known_error": "In our tests on 21 metals, its reflectance near 633 nm missed the measured one by 4 percentage points in the median, but by 19 to 28 in copper, TiN and AuAl₂, and in an earlier test by 38 in VN."}, "notes": ["The spectrum is that of independent particles, without local fields or spin–orbit coupling. The free electrons' damping isn't calculated, but taken as 0.1 eV. The transitions between bands are smeared by 0.1 eV, and their lifetimes, which would smooth peaks and dips, are left out.", "A reflectance is a flat surface's at normal incidence, and the colour is that of its mirror reflection in daylight. They and ε are means over polarisations. The film is free-standing and has that mean ε, and the sunlight is AM1.5G. The sphere is far smaller than the wavelength, and a value for a range is a mean over photon energy.", "The lowest plasmon is taken as the first energy at which ε₁ rises through zero with an ε₂ under 2, or under 5 if that zero is sharp. The strongest peak of energy loss can lie far higher. Over 8 eV ε₁ often grazes zero, so the plasmon can be many eV wide, and another zero could have counted. Its energy hasn't been tested against measurement."], "values": {"unscreened_plasma_energy_of_free_electrons_eV": 4.77, "least_unscreened_plasma_energy_over_polarisations_eV": 4.37, "polarisation_of_plasmon_and_onset": "along c", "lowest_plasmon_eV": 20.7, "interband_onset_eV": null, "reflectance_percent": {"450 nm": 37, "550 nm": 37, "633 nm": 41, "650 nm": 43}, "permittivity_at_633_nm": {"ε1": 0.58, "ε2": 8.6}, "interband_ε2": {"0.5 eV": 45, "0.75 eV": 32, "1 eV": 23, "1.25 eV": 17, "1.5 eV": 11, "2 eV": 7.7, "3 eV": 10, "5 eV": 11}, "colour_CIELAB": {"L*": 67, "a*": 3, "b*": 0, "C*": 3}, "sunlight_absorbed_by_an_opaque_piece_percent": 48, "daylight_through_a_10_nm_film_percent": 45, "width_of_hyperbolic_range_eV": 0.0, "absorption_of_a_small_sphere_in_water_um2_per_um3": {"400 to 700 nm": 18, "700 to 1350 nm": 8.8}, "mean_interband_ε2_from_800_to_2500_nm": 24}, "structure": {"cell": {"a": 4.164, "c": 9.621}, "sites": [["Y", "2a", 0, 0, 0], ["Os", "4d", 0, 0.5, 0.25], ["Si", "4e", 0, 0, 0.3704]], "relaxed_in": "r²SCAN", "starting_structure": "a calculated one from the Materials Project"}, "ground_state": {"method": "r²SCAN", "program": "dft", "energy_above_hull_meV_per_atom": 0, "magnetic_order": "none"}, "notes_on_the_results": {"notes": ["The free electrons' plasma energy is 4.77 eV (4.4 across c and 5.5 along c). The plasmon is given for light polarised along c, where the crystal conducts best. That polarisation's ε₁ first rises through zero at 2.35 eV, but with an ε₂ of 6.1 that is too damped to count as a plasmon. The lowest zero that is sharp, or has little loss, is the plasmon at 20.70 eV.", "Up to 8 eV, the mean ε₂ of the transitions between bands has local peaks of 12 at 2.8 eV, 11 at 4.8 eV and 11 at 6.1 eV. For light polarised along c, the ε₂ of the transitions between bands is already over 1 at 0.3 eV, the lowest energy that is looked at, so no onset is given. A clear window, in which it stays under 1 just above the plasmon, is looked for only where the plasmon lies under 5 eV.", "At 633 nm, by axis, ε is 2.6 + 9.2i across c and −3.4 + 7.2i along c. Depending on the polarisation, it reflects 36% across c and 50% along c, a contrast of 13 points by the unrounded values.", "Between 0.5 and 5 eV, a small sphere of it in water absorbs with its most prominent peak at 1.97 eV, where its cross-section for each volume is 20 μm² per μm³ and ε is −3.3 + 7.2i for the polarisation that absorbs most. By 5 eV that cross-section has risen further, to 39. The sphere's plasmon needs ε₁ near −3.5 and a small ε₂.", "From 1.62 eV to 2.35 eV, ε₁ is negative for one polarisation and positive for another, and that is the widest of several such stretches. But to count as hyperbolic it has to be larger in size than ε₂ in both, and no such range is 0.05 eV wide. Within that stretch it comes nearest at 2.01 eV, where ε is 3.5 + 8.3i across c and −2.8 + 7.1i along c."]}, "run_times": {"this_property": ["r²SCAN single point with independent-particle optics (5 atoms, 864 k-points, 41 empty bands): 3.9 min on 4 vCPUs (Intel Xeon 6975P-C)."]}}